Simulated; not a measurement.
{"formula": "BaLaPtTe3", "space_group": "Cmcm", "property": "band gap", "method": {"name": "HSE06, without phonons or spin–orbit coupling, but for the values that name the coupling", "program": "dft", "known_error": "In our tests HSE06 closed several narrow gaps, of up to 0.3 eV, and an optical one of 0.75 eV. A zero can also be false where the real crystal has a lower symmetry."}, "notes": ["The calculation keeps the crystal's symmetry, so it could miss a gap that needs orbitals or charges to order, or atoms to pair."], "structure": {"cell": {"a": 4.4, "b": 15.097, "c": 11.698}, "sites": [["Ba", "4c", 0, 0.2519, 0.25], ["La", "4a", 0, 0, 0], ["Pt", "4c", 0, 0.5271, 0.25], ["Te", "4c", 0, 0.9276, 0.25], ["Te", "8f", 0, 0.3546, 0.5701]], "relaxed_in": "r²SCAN+rVV10", "starting_structure": "a calculated one from the Alexandria database"}, "values": {"band_gap_eV": 0.0, "band_gap_with_spin_orbit_eV": 0.0}, "ground_state": {"method": "r²SCAN+rVV10", "program": "dft", "energy_above_hull_meV_per_atom": 121, "band_gap_eV": 0.0, "band_gap_with_spin_orbit_eV": 0.0, "magnetic_order": "none"}, "notes_on_the_results": {"notes": ["When HSE06 is made self-consistent with spin–orbit coupling, there is still no gap."]}, "run_times": {"this_property": ["HSE06 single point with band energies (12 atoms, 48 k-points, bands at 5 k-points): 27 s on 32 vCPUs (Intel Xeon).", "HSE06 single point (12 atoms, 48 k-points): 30 s on 32 vCPUs (Intel Xeon).", "r²SCAN+SOC single point with band energies (12 atoms, 80 k-points, with a search for the band edges over many further k-points): 51 s on 16 vCPUs (Intel Xeon).", "HSE06+SOC single point with band energies (12 atoms, 48 k-points, bands at 1 k-point): 21 min on 16 vCPUs (Intel Xeon).", "r²SCAN single point (12 atoms, 24 k-points): 12 s on 4 vCPUs (Intel Xeon).", "r²SCAN single point (12 atoms, 288 k-points): 10 s on 16 vCPUs (AMD EPYC).", "r²SCAN single point with band energies (12 atoms, 108 k-points, bands at 140 k-points): 30 s on 16 vCPUs (Intel Xeon).", "Together these used 6.6 vCPU-hours."]}}